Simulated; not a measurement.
{"material": "amorphous Sc₂O₃ on SiGe", "family": "amorphous insulators on silicon, germanium and other cubic channels", "design": {"channel": "SiGe", "host": "Sc", "guest": null, "share": 0.5, "nitrogen": 0}, "what": "one periodic stack of amorphous Sc₂O₃ and SiGe(001), with two interfaces", "formula": "Sc50Ge44O91Si44", "method": "A stack is periodic, with two abrupt interfaces on SiGe(001), and has no native oxide, interlayer, hydrogen or fixed charge. The insulator has just enough extra anions to take the electrons of the faces' cut bonds. The channel is an unstrained, ordered cell of eight atoms, and not a random alloy. The insulator was melted and quenched between the faces by the learned potential PET-MAD, with every mass set to 25 u, under restraints that keep the channel whole, its back bonds free of anions, the anions apart and the film unpolarised. Then r²SCAN relaxed it for up to about eight steps at one k-point, with the channel's inner planes held, and lined up the two sides by the potentials at their atoms. The insulator's edges are medians over 6 cells of the glass alone, which PET-MAD quenched and r²SCAN relaxed. They are from PBE0 with 1/ε∞ of exact exchange, in one snapshot of PET-MAD's zero-point and 300 K vibrations. The channel's edges are HSE06's at r²SCAN's lattice, with the valence edge raised as spin–orbit coupling raises r²SCAN's. The code is our DFT code, but for the channel's lattice and spin–orbit shift and the glass's ε∞, which are VASP's.", "check_against_measurements": {"summary": "This method failed its check, against internal photoemission from one group on 12 channels and photoemission from seven groups on silicon. Between channels, a change in the insulator's conduction edge over the channel's valence edge was 0.68 eV off (root mean square), where 0.5 was allowed and predicting no change gives 0.70. A change of insulator was 0.69 eV off for electrons, against 0.64, and 0.87 for holes, against 0.92. Without silica, both were about twice as far off as predicting no change. Against internal photoemission, the conduction edges of insulators other than silica lay 0.5 eV too low on silicon, on average, and 0.5 eV too high on germanium. Barriers for holes were 0.7 eV too high on average, and Al₂O₃'s and HfO₂'s on silicon 0.9 to 2.3 eV too high. Nine of the alloy channels weren't compared, SiGe among them. The channel's gap, which the barrier for electrons subtracts, is unchecked, as are the density, the permittivity and the bonds.", "properties": {}}, "caveats": ["The potential feels no long-range field, and it sets where the ions near the interface end up, and so the interface's dipole. Melting eight pairs again in r²SCAN moved their mean barriers by up to 0.7 eV, and the standard errors leave that out.", "A stack has a gap if r²SCAN gives it over 0.3 eV at its one k-point. The others are averaged in, and the mean is unsound if they are the majority.", "By our own rule, a cell is partly crystallised if its cations' strongest Bragg peak is over half a perfect crystal's. Glassy ones have 0.15 to 0.4 of it, and some lie between.", "The hybrid's gaps of these glasses can miss those of real films by about 2 eV either way. Silica's is 9.9 eV against a measured 8.9 (Afanas'ev and Stesmans, 2000)."], "this_stack": {"electron_barrier_ev": 1.781, "hole_barrier_ev": 3.116, "r2scan_gap_at_one_k_point_ev": 1.173}, "mean_of_all_stacks": {"electron_barrier_ev": 1.944, "hole_barrier_ev": 2.953, "percent_with_a_gap": 90.0}, "partly_crystallised": false, "strongest_bragg_peak_of_the_cations": 0.252, "mean_atom_of_the_channel_faces": {"bonds_to_insulator_anions": 2.0, "bonds_to_insulator_cations": 0.0, "bonds_along_the_face": 0.0, "share_with_under_four_bonds": 0.0}, "largest_force_left_ev_angstrom": 0.063, "quench_ps": 14.1, "structure_from_learned_potential": {"lattice_angstrom": [[11.106, 0.0, 0.0], [0.0, 11.106, 0.0], [0.0, 0.0, 32.542]], "sites_fractional": [["Si", 0.0246, 0.9967, 0.4313], ["Ge", 0.2337, 0.2144, 0.4245], ["Si", 0.0043, 0.5069, 0.4184], ["Ge", 0.2407, 0.7154, 0.4252], ["Si", 0.5111, 0.0202, 0.4274], ["Ge", 0.729, 0.2253, 0.4286], ["Si", 0.5297, 0.5116, 0.4244], ["Ge", 0.7384, 0.7311, 0.4275], ["Si", 0.1185, 0.3621, 0.3836], ["Ge", 0.3806, 0.1174, 0.3805], ["Si", 0.1247, 0.8672, 0.3853], ["Ge", 0.3855, 0.6119, 0.3824], ["Si", 0.6239, 0.3668, 0.3832], ["Ge", 0.8807, 0.1078, 0.3888], ["Si", 0.6174, 0.8747, 0.3874], ["Ge", 0.8712, 0.6244, 0.3802], ["Si", 0.9952, 0.2404, 0.3425], ["Ge", 0.2449, 0.9943, 0.3411], ["Si", 0.0024, 0.7489, 0.3411], ["Ge", 0.2441, 0.4932, 0.3417], ["Si", 0.5003, 0.2488, 0.3403], ["Ge", 0.7442, 0.9965, 0.3435], ["Si", 0.5022, 0.7497, 0.3422], ["Ge", 0.7434, 0.4956, 0.3403], ["Si", 0.1223, 0.125, 0.2986], ["Ge", 0.3778, 0.375, 0.2986], ["Si", 0.1223, 0.625, 0.2986], ["Ge", 0.3778, 0.875, 0.2986], ["Si", 0.6223, 0.125, 0.2986], ["Ge", 0.8778, 0.375, 0.2986], ["Si", 0.6223, 0.625, 0.2986], ["Ge", 0.8778, 0.875, 0.2986], ["Si", 0.0027, 0.0, 0.256], ["Ge", 0.2472, 0.25, 0.256], ["Si", 0.0027, 0.5, 0.256], ["Ge", 0.2472, 0.75, 0.256], ["Si", 0.5027, 0.0, 0.256], ["Ge", 0.7472, 0.25, 0.256], ["Si", 0.5027, 0.5, 0.256], ["Ge", 0.7472, 0.75, 0.256], ["Si", 0.1223, 0.375, 0.2133], ["Ge", 0.3778, 0.125, 0.2133], ["Si", 0.1223, 0.875, 0.2133], ["Ge", 0.3778, 0.625, 0.2133], ["Si", 0.6223, 0.375, 0.2133], ["Ge", 0.8778, 0.125, 0.2133], ["Si", 0.6223, 0.875, 0.2133], ["Ge", 0.8778, 0.625, 0.2133], ["Si", 0.0027, 0.25, 0.1706], ["Ge", 0.2472, 0.0, 0.1706], ["Si", 0.0027, 0.75, 0.1706], ["Ge", 0.2472, 0.5, 0.1706], ["Si", 0.5027, 0.25, 0.1706], ["Ge", 0.7472, 0.0, 0.1706], ["Si", 0.5027, 0.75, 0.1706], ["Ge", 0.7472, 0.5, 0.1706], ["Si", 0.1223, 0.125, 0.128], ["Ge", 0.3778, 0.375, 0.128], ["Si", 0.1223, 0.625, 0.128], ["Ge", 0.3778, 0.875, 0.128], ["Si", 0.6223, 0.125, 0.128], ["Ge", 0.8778, 0.375, 0.128], ["Si", 0.6223, 0.625, 0.128], ["Ge", 0.8778, 0.875, 0.128], ["Si", 0.0059, 0.999, 0.0857], ["Ge", 0.2559, 0.2407, 0.085], ["Si", 0.0056, 0.5006, 0.0834], ["Ge", 0.2486, 0.7491, 0.0827], ["Si", 0.505, 0.0012, 0.0824], ["Ge", 0.7474, 0.2503, 0.0844], ["Si", 0.4996, 0.5053, 0.0864], ["Ge", 0.7544, 0.7493, 0.0837], ["Si", 0.1383, 0.3744, 0.0449], ["Ge", 0.3888, 0.1293, 0.0361], ["Si", 0.1221, 0.8771, 0.0403], ["Ge", 0.3919, 0.6358, 0.0401], ["Si", 0.6175, 0.3816, 0.0449], ["Ge", 0.8913, 0.1328, 0.0441], ["Si", 0.6357, 0.8823, 0.0406], ["Ge", 0.8907, 0.6313, 0.0381], ["Si", 0.0278, 0.2473, 0.0021], ["Ge", 0.2254, 0.0218, 0.995], ["Si", 0.9968, 0.7731, 0.9919], ["Ge", 0.2895, 0.473, 0.0029], ["Si", 0.5031, 0.2771, 0.9948], ["Ge", 0.7922, 0.989, 0.998], ["Si", 0.5306, 0.7521, 0.9968], ["Ge", 0.7209, 0.5314, 0.0042], ["Sc", 0.3557, 0.7408, 0.8406], ["O", 0.2331, 0.4812, 0.8645], ["O", 0.0636, 0.7376, 0.9486], ["O", 0.7427, 0.289, 0.4797], ["Sc", 0.3582, 0.7419, 0.6674], ["Sc", 0.6937, 0.6745, 0.5277], ["O", 0.7944, 0.0618, 0.9487], ["O", 0.5613, 0.3498, 0.7265], ["Sc", 0.668, 0.6616, 0.6529], ["O", 0.7582, 0.4625, 0.9588], ["Sc", 0.8854, 0.6377, 0.5944], ["O", 0.7748, 0.1164, 0.7695], ["Sc", 0.4712, 0.1856, 0.8475], ["O", 0.2687, 0.0945, 0.6364], ["O", 0.5104, 0.7438, 0.634], ["O", 0.9604, 0.0856, 0.8211], ["O", 0.3075, 0.394, 0.7566], ["O", 0.8603, 0.6713, 0.6535], ["O", 0.2164, 0.1061, 0.5415], ["O", 0.31, 0.6536, 0.5633], ["Sc", 0.3764, 0.0777, 0.5145], ["Sc", 0.3269, 0.485, 0.8114], ["Sc", 0.677, 0.4474, 0.5917], ["Sc", 0.8754, 0.6365, 0.8663], ["O", 0.462, 0.1019, 0.794], ["O", 0.8295, 0.7743, 0.5565], ["O", 0.1036, 0.1324, 0.9799], ["O", 0.7045, 0.4802, 0.5234], ["O", 0.4792, 0.4589, 0.4679], ["O", 0.6972, 0.6243, 0.5916], ["O", 0.3952, 0.3671, 0.9803], ["O", 0.2552, 0.9567, 0.854], ["O", 0.5378, 0.1151, 0.6905], ["O", 0.0186, 0.9965, 0.8945], ["O", 0.6538, 0.4771, 0.6574], ["Sc", 0.0379, 0.3987, 0.593], ["O", 0.4579, 0.6025, 0.8192], ["O", 0.3776, 0.3585, 0.6554], ["Sc", 0.9354, 0.0308, 0.7615], ["O", 0.9759, 0.6971, 0.7355], ["Sc", 0.5671, 0.3529, 0.5083], ["O", 0.0899, 0.8681, 0.5666], ["O", 0.7972, 0.3484, 0.8039], ["O", 0.0558, 0.5745, 0.6172], ["O", 0.2026, 0.638, 0.6896], ["O", 0.522, 0.7122, 0.5282], ["Sc", 0.4383, 0.2583, 0.7586], ["O", 0.4783, 0.8325, 0.9603], ["O", 0.8889, 0.4525, 0.7158], ["O", 0.0282, 0.3406, 0.5327], ["O", 0.1604, 0.8858, 0.771], ["Sc", 0.8065, 0.7863, 0.7441], ["O", 0.2744, 0.8166, 0.6183], ["O", 0.7763, 0.7844, 0.8653], ["O", 0.0228, 0.2759, 0.6361], ["O", 0.2668, 0.6864, 0.4782], ["O", 0.8398, 0.2317, 0.8923], ["Sc", 0.2699, 0.7539, 0.7481], ["O", 0.6337, 0.2471, 0.8571], ["O", 0.43, 0.9791, 0.4651], ["O", 0.9964, 0.5058, 0.8941], ["O", 0.2661, 0.7365, 0.8955], ["Sc", 0.2094, 0.2633, 0.6504], ["O", 0.4894, 0.8293, 0.8676], ["O", 0.2921, 0.2286, 0.4739], ["O", 0.821, 0.9448, 0.7156], ["Sc", 0.4115, 0.9209, 0.9133], ["O", 0.3971, 0.8238, 0.7857], ["Sc", 0.6465, 0.4281, 0.8297], ["Sc", 0.8978, 0.9183, 0.8537], ["Sc", 0.3065, 0.9881, 0.7937], ["O", 0.4539, 0.232, 0.5353], ["Sc", 0.7943, 0.1796, 0.8283], ["O", 0.218, 0.6496, 0.7963], ["O", 0.1127, 0.6046, 0.4298], ["O", 0.2497, 0.4569, 0.5112], ["Sc", 0.0075, 0.6032, 0.6863], ["Sc", 0.0896, 0.385, 0.8582], ["O", 0.6268, 0.6144, 0.4365], ["Sc", 0.6667, 0.1403, 0.9119], ["Sc", 0.3688, 0.049, 0.6857], ["O", 0.4131, 0.6324, 0.7213], ["O", 0.0705, 0.3733, 0.7965], ["O", 0.8631, 0.4474, 0.5801], ["O", 0.0256, 0.7738, 0.8601], ["Sc", 0.1602, 0.2636, 0.7535], ["O", 0.7552, 0.5, 0.872], ["O", 0.6791, 0.6659, 0.7149], ["Sc", 0.8643, 0.397, 0.5117], ["Sc", 0.5458, 0.6754, 0.7669], ["Sc", 0.1375, 0.8608, 0.9046], ["O", 0.9074, 0.8678, 0.7916], ["O", 0.6087, 0.1226, 0.4421], ["Sc", 0.3019, 0.479, 0.7023], ["Sc", 0.3931, 0.5787, 0.516], ["Sc", 0.8514, 0.4021, 0.9165], ["O", 0.9842, 0.9268, 0.4716], ["O", 0.76, 0.2309, 0.6836], ["Sc", 0.9184, 0.4536, 0.7796], ["O", 0.0956, 0.2294, 0.8865], ["O", 0.216, 0.5162, 0.9586], ["Sc", 0.4169, 0.3314, 0.5889], ["Sc", 0.9336, 0.2852, 0.6893], ["O", 0.5837, 0.2241, 0.9586], ["O", 0.79, 0.7436, 0.4781], ["Sc", 0.7062, 0.0851, 0.7155], ["O", 0.0342, 0.652, 0.5366], ["O", 0.1451, 0.3772, 0.697], ["O", 0.5873, 0.2929, 0.6064], ["O", 0.9618, 0.4751, 0.4655], ["Sc", 0.6951, 0.4764, 0.7216], ["O", 0.6602, 0.531, 0.7785], ["O", 0.2487, 0.9633, 0.9442], ["O", 0.8918, 0.8698, 0.9807], ["O", 0.3871, 0.949, 0.559], ["O", 0.116, 0.1082, 0.4373], ["Sc", 0.1611, 0.5952, 0.9125], ["Sc", 0.0471, 0.7431, 0.7963], ["O", 0.9303, 0.6022, 0.8106], ["Sc", 0.9642, 0.1447, 0.9259], ["O", 0.3003, 0.1726, 0.7216], ["Sc", 0.1573, 0.7067, 0.5867], ["Sc", 0.9659, 0.8234, 0.5231], ["O", 0.4563, 0.3464, 0.8164], ["Sc", 0.2265, 0.983, 0.5868], ["O", 0.2186, 0.1557, 0.8017], ["O", 0.2233, 0.3304, 0.5895], ["O", 0.6223, 0.6458, 0.9828], ["Sc", 0.1229, 0.0943, 0.8494], ["Sc", 0.199, 0.2827, 0.5266], ["Sc", 0.5787, 0.289, 0.6676], ["Sc", 0.4332, 0.7842, 0.5776], ["O", 0.9613, 0.3012, 0.9616], ["O", 0.0127, 0.1751, 0.7293], ["O", 0.3429, 0.8807, 0.7033], ["O", 0.4987, 0.0709, 0.8958], ["O", 0.6583, 0.8085, 0.7823], ["O", 0.4942, 0.4592, 0.5556], ["Sc", 0.6404, 0.871, 0.8399], ["O", 0.7364, 0.0201, 0.8565], ["Sc", 0.1242, 0.5631, 0.4941]]}, "structure_after_r2scan": {"lattice_angstrom": [[11.106, 0.0, 0.0], [0.0, 11.106, 0.0], [0.0, 0.0, 32.542]], "sites_fractional": [["Si", 0.0204, 0.9997, 0.4316], ["Ge", 0.2286, 0.2146, 0.4259], ["Si", 0.0027, 0.509, 0.4185], ["Ge", 0.2366, 0.7185, 0.4252], ["Si", 0.5085, 0.0217, 0.4287], ["Ge", 0.723, 0.2281, 0.4285], ["Si", 0.5264, 0.5172, 0.4253], ["Ge", 0.7364, 0.731, 0.4286], ["Si", 0.1171, 0.3625, 0.3846], ["Ge", 0.3775, 0.1198, 0.3819], ["Si", 0.1223, 0.8702, 0.386], ["Ge", 0.383, 0.6169, 0.3829], ["Si", 0.6201, 0.3702, 0.384], ["Ge", 0.8776, 0.1123, 0.3897], ["Si", 0.6172, 0.8757, 0.3891], ["Ge", 0.8686, 0.626, 0.3806], ["Si", 0.9949, 0.2413, 0.3425], ["Ge", 0.2447, 0.9946, 0.3412], ["Si", 0.0023, 0.7495, 0.3412], ["Ge", 0.2439, 0.4932, 0.3421], ["Si", 0.4989, 0.2492, 0.3406], ["Ge", 0.7436, 0.9969, 0.3437], ["Si", 0.5032, 0.7515, 0.3424], ["Ge", 0.7425, 0.4953, 0.3402], ["Si", 0.1223, 0.125, 0.2986], ["Ge", 0.3778, 0.375, 0.2986], ["Si", 0.1223, 0.625, 0.2986], ["Ge", 0.3778, 0.875, 0.2986], ["Si", 0.6223, 0.125, 0.2986], ["Ge", 0.8778, 0.375, 0.2986], ["Si", 0.6223, 0.625, 0.2986], ["Ge", 0.8778, 0.875, 0.2986], ["Si", 0.0027, 0.0, 0.256], ["Ge", 0.2472, 0.25, 0.256], ["Si", 0.0027, 0.5, 0.256], ["Ge", 0.2472, 0.75, 0.256], ["Si", 0.5027, 0.0, 0.256], ["Ge", 0.7472, 0.25, 0.256], ["Si", 0.5027, 0.5, 0.256], ["Ge", 0.7472, 0.75, 0.256], ["Si", 0.1223, 0.375, 0.2133], ["Ge", 0.3778, 0.125, 0.2133], ["Si", 0.1223, 0.875, 0.2133], ["Ge", 0.3778, 0.625, 0.2133], ["Si", 0.6223, 0.375, 0.2133], ["Ge", 0.8778, 0.125, 0.2133], ["Si", 0.6223, 0.875, 0.2133], ["Ge", 0.8778, 0.625, 0.2133], ["Si", 0.0027, 0.25, 0.1706], ["Ge", 0.2472, 0.0, 0.1706], ["Si", 0.0027, 0.75, 0.1706], ["Ge", 0.2472, 0.5, 0.1706], ["Si", 0.5027, 0.25, 0.1706], ["Ge", 0.7472, 0.0, 0.1706], ["Si", 0.5027, 0.75, 0.1706], ["Ge", 0.7472, 0.5, 0.1706], ["Si", 0.1223, 0.125, 0.128], ["Ge", 0.3778, 0.375, 0.128], ["Si", 0.1223, 0.625, 0.128], ["Ge", 0.3778, 0.875, 0.128], ["Si", 0.6223, 0.125, 0.128], ["Ge", 0.8778, 0.375, 0.128], ["Si", 0.6223, 0.625, 0.128], ["Ge", 0.8778, 0.875, 0.128], ["Si", 0.0027, 0.9998, 0.0866], ["Ge", 0.2529, 0.2429, 0.0846], ["Si", 0.0034, 0.5013, 0.0845], ["Ge", 0.247, 0.7501, 0.0836], ["Si", 0.5001, 0.004, 0.083], ["Ge", 0.7432, 0.2541, 0.0851], ["Si", 0.499, 0.5066, 0.0854], ["Ge", 0.7512, 0.7513, 0.0854], ["Si", 0.13, 0.3744, 0.0445], ["Ge", 0.3832, 0.1295, 0.0349], ["Si", 0.1176, 0.8759, 0.0418], ["Ge", 0.3834, 0.6348, 0.0395], ["Si", 0.6195, 0.3848, 0.0429], ["Ge", 0.8813, 0.1297, 0.0461], ["Si", 0.6272, 0.8798, 0.043], ["Ge", 0.8865, 0.6328, 0.0411], ["Si", 0.0154, 0.2428, 0.0047], ["Ge", 0.2136, 0.0208, 0.9965], ["Si", 0.9881, 0.7726, 0.9958], ["Ge", 0.2773, 0.4746, 0.0023], ["Si", 0.4962, 0.2825, 0.9959], ["Ge", 0.7794, 0.9839, 0.0017], ["Si", 0.5234, 0.7522, 0.9984], ["Ge", 0.7251, 0.5387, 0.0032], ["Sc", 0.3155, 0.7742, 0.8361], ["O", 0.2164, 0.4741, 0.8634], ["O", 0.0495, 0.7322, 0.9521], ["O", 0.7356, 0.2938, 0.4798], ["Sc", 0.3404, 0.7398, 0.6693], ["Sc", 0.6824, 0.6772, 0.5275], ["O", 0.7676, 0.0512, 0.952], ["O", 0.5421, 0.349, 0.7277], ["Sc", 0.6491, 0.6616, 0.653], ["O", 0.7943, 0.5106, 0.9564], ["Sc", 0.8704, 0.642, 0.5954], ["O", 0.7479, 0.1088, 0.7717], ["Sc", 0.4408, 0.2036, 0.8549], ["O", 0.2474, 0.0985, 0.6409], ["O", 0.494, 0.7475, 0.6357], ["O", 0.9337, 0.0767, 0.8239], ["O", 0.2907, 0.4011, 0.7583], ["O", 0.844, 0.6738, 0.6549], ["O", 0.21, 0.116, 0.5455], ["O", 0.2972, 0.6549, 0.5637], ["Sc", 0.3664, 0.0813, 0.5153], ["Sc", 0.3081, 0.5015, 0.8116], ["Sc", 0.6615, 0.4497, 0.591], ["Sc", 0.843, 0.6301, 0.8726], ["O", 0.4311, 0.1206, 0.8027], ["O", 0.8173, 0.7769, 0.5577], ["O", 0.0925, 0.1305, 0.9821], ["O", 0.6925, 0.4837, 0.5238], ["O", 0.4703, 0.4636, 0.4683], ["O", 0.6819, 0.6269, 0.5922], ["O", 0.3871, 0.3708, 0.9816], ["O", 0.218, 0.9558, 0.8526], ["O", 0.5185, 0.1131, 0.6922], ["O", 0.9896, 0.9888, 0.8986], ["O", 0.6359, 0.4777, 0.6576], ["Sc", 0.0218, 0.4056, 0.5924], ["O", 0.4241, 0.6326, 0.8139], ["O", 0.3625, 0.3514, 0.6575], ["Sc", 0.9302, 0.0202, 0.7631], ["O", 0.9568, 0.6969, 0.7387], ["Sc", 0.5599, 0.3544, 0.5067], ["O", 0.0774, 0.8729, 0.5663], ["O", 0.7855, 0.3412, 0.8074], ["O", 0.0413, 0.58, 0.6185], ["O", 0.1811, 0.6427, 0.6926], ["O", 0.5108, 0.7132, 0.5303], ["Sc", 0.4222, 0.2698, 0.7641], ["O", 0.4694, 0.8329, 0.9619], ["O", 0.8727, 0.4539, 0.7162], ["O", 0.0105, 0.3384, 0.5338], ["O", 0.1057, 0.9305, 0.7659], ["Sc", 0.7842, 0.7869, 0.7451], ["O", 0.2592, 0.8171, 0.6188], ["O", 0.7431, 0.777, 0.8671], ["O", 0.0045, 0.2857, 0.6364], ["O", 0.2608, 0.6904, 0.4789], ["O", 0.8109, 0.2206, 0.8963], ["Sc", 0.2094, 0.794, 0.7463], ["O", 0.6107, 0.2438, 0.8579], ["O", 0.4294, 0.9829, 0.4675], ["O", 0.982, 0.4901, 0.8904], ["O", 0.237, 0.7332, 0.8921], ["Sc", 0.1909, 0.27, 0.6473], ["O", 0.4585, 0.8453, 0.8657], ["O", 0.2856, 0.2299, 0.4761], ["O", 0.8095, 0.9442, 0.7171], ["Sc", 0.3949, 0.9231, 0.9161], ["O", 0.3393, 0.8644, 0.7823], ["Sc", 0.6339, 0.4192, 0.831], ["Sc", 0.8669, 0.9119, 0.8573], ["Sc", 0.2724, 0.0279, 0.7917], ["O", 0.4524, 0.231, 0.5356], ["Sc", 0.7691, 0.1693, 0.8288], ["O", 0.1837, 0.6786, 0.7961], ["O", 0.1083, 0.609, 0.4301], ["O", 0.2362, 0.4598, 0.5122], ["Sc", 0.9878, 0.6063, 0.6874], ["Sc", 0.0791, 0.3681, 0.8546], ["O", 0.6243, 0.6161, 0.4409], ["Sc", 0.6461, 0.1353, 0.9133], ["Sc", 0.3472, 0.0532, 0.69], ["O", 0.4073, 0.6218, 0.7158], ["O", 0.0489, 0.3944, 0.7938], ["O", 0.8489, 0.4544, 0.5805], ["O", 0.9914, 0.7656, 0.8651], ["Sc", 0.1373, 0.2745, 0.7558], ["O", 0.7314, 0.488, 0.8756], ["O", 0.6678, 0.6616, 0.7151], ["Sc", 0.8544, 0.4029, 0.5109], ["Sc", 0.5295, 0.6641, 0.7632], ["Sc", 0.1128, 0.8544, 0.9075], ["O", 0.8753, 0.8624, 0.7952], ["O", 0.6052, 0.1253, 0.4437], ["Sc", 0.2874, 0.4813, 0.7028], ["Sc", 0.3833, 0.5814, 0.5166], ["Sc", 0.8431, 0.3938, 0.9176], ["O", 0.9771, 0.9301, 0.4719], ["O", 0.7425, 0.2361, 0.6869], ["Sc", 0.8891, 0.4595, 0.7807], ["O", 0.0578, 0.2263, 0.8911], ["O", 0.2041, 0.5134, 0.9572], ["Sc", 0.4061, 0.3285, 0.5869], ["Sc", 0.9176, 0.2867, 0.6906], ["O", 0.5791, 0.2388, 0.9586], ["O", 0.789, 0.745, 0.4796], ["Sc", 0.6922, 0.0841, 0.7167], ["O", 0.0225, 0.6551, 0.5371], ["O", 0.1336, 0.3704, 0.6983], ["O", 0.5723, 0.2951, 0.6079], ["O", 0.9589, 0.4786, 0.4658], ["Sc", 0.6794, 0.4714, 0.7196], ["O", 0.6447, 0.5234, 0.7785], ["O", 0.2306, 0.9582, 0.9456], ["O", 0.8841, 0.8704, 0.9845], ["O", 0.374, 0.9529, 0.5611], ["O", 0.1131, 0.1089, 0.4415], ["Sc", 0.1422, 0.5854, 0.9101], ["Sc", 0.007, 0.7324, 0.8017], ["O", 0.8883, 0.6041, 0.8143], ["Sc", 0.9349, 0.1358, 0.9303], ["O", 0.2836, 0.1523, 0.7372], ["Sc", 0.1432, 0.7108, 0.5862], ["Sc", 0.9509, 0.8245, 0.5222], ["O", 0.4403, 0.3655, 0.8201], ["Sc", 0.2132, 0.9857, 0.5883], ["O", 0.181, 0.1923, 0.8135], ["O", 0.2097, 0.3385, 0.5891], ["O", 0.6174, 0.648, 0.9845], ["Sc", 0.0904, 0.0896, 0.8545], ["Sc", 0.1815, 0.2862, 0.5258], ["Sc", 0.5558, 0.2861, 0.6687], ["Sc", 0.4187, 0.7869, 0.579], ["O", 0.9364, 0.2922, 0.9661], ["O", 0.9909, 0.181, 0.7334], ["O", 0.3123, 0.8832, 0.7017], ["O", 0.468, 0.0821, 0.9012], ["O", 0.6271, 0.8075, 0.7799], ["O", 0.4838, 0.4586, 0.5556], ["Sc", 0.6135, 0.8663, 0.8384], ["O", 0.7071, 0.0128, 0.859], ["Sc", 0.1175, 0.5722, 0.494]]}, "definitions": "The barrier for holes is the channel's valence edge less the insulator's, and that for electrons is the insulator's conduction edge less the channel's. By our own rule, the glass's valence edge passes over one filled level for every 20 anions, which in oxides usually puts it 0.2 to 0.7 eV under the highest, and with nitrogen can put it further. Its conduction edge passes over up to as many empty levels that are spread over fewer than ten atoms.", "run_times": ["r²SCAN and HSE06 on the channel's crystal in our DFT code (8 atoms): 40 s on 16 vCPUs (AMD EPYC).", "melt, quench and vibrations of the glass with PET-MAD, 6 runs (105 atoms): 959 to 2,937 s each on 4 vCPUs (AMD EPYC, Intel Xeon).", "r²SCAN relaxation of the glass in our DFT code, 6 runs (105 atoms): 75 to 466 s each on 16 vCPUs (AMD EPYC, Intel Xeon).", "levels of the glass in our DFT code, once with HSE06 and twice with dielectric-dependent PBE0, 6 runs (105 atoms): 253 to 497 s each on 16 vCPUs (AMD EPYC).", "melt and quench of the insulator on the channel with PET-MAD, 10 runs (229 atoms): 610 to 1,362 s each on 16 vCPUs (AMD EPYC, Intel Xeon).", "r²SCAN relaxation of the stack in our DFT code, 10 runs (229 atoms): 195 to 388 s each on 16 vCPUs (AMD EPYC, Intel Xeon)."]}